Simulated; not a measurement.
{"formula": "V7Si", "space_group": "I4/mmm", "property": "optical response and colour of a metal", "method": {"name": "r²SCAN", "program": "dft", "known_error": "In our tests on 21 metals, its reflectance near 633 nm missed the measured one by 4 percentage points in the median, but by 19 to 28 in copper, TiN and AuAl₂, and in an earlier test by 38 in VN."}, "notes": ["The spectrum is that of independent particles, without local fields or spin–orbit coupling. The free electrons' damping isn't calculated, but taken as 0.1 eV. The transitions between bands are smeared by 0.1 eV, and their lifetimes, which would smooth peaks and dips, are left out.", "A reflectance is a flat surface's at normal incidence, and the colour is that of its mirror reflection in daylight. They and ε are means over polarisations. The film is free-standing and has that mean ε, and the sunlight is AM1.5G. The sphere is far smaller than the wavelength, and a value for a range is a mean over photon energy. The dip is the lowest clear local minimum from 390 to 750 nm, and its place is only rough.", "The lowest plasmon is taken as the first energy at which ε₁ rises through zero with an ε₂ under 2, or under 5 if that zero is sharp. The strongest peak of energy loss can lie far higher. Over 8 eV ε₁ often grazes zero, so the plasmon can be many eV wide, and another zero could have counted. Its energy hasn't been tested against measurement."], "values": {"unscreened_plasma_energy_of_free_electrons_eV": 3.83, "least_unscreened_plasma_energy_over_polarisations_eV": 3.38, "polarisation_of_plasmon_and_onset": "across c", "lowest_plasmon_eV": 20.56, "interband_onset_eV": null, "reflectance_percent": {"450 nm": 51, "550 nm": 49, "633 nm": 49, "650 nm": 49}, "permittivity_at_633_nm": {"ε1": 3.4, "ε2": 18}, "dip_in_reflectance": {"wavelength_nm": 570, "reflectance_percent": 48}, "interband_ε2": {"0.5 eV": 87, "0.75 eV": 72, "1 eV": 61, "1.25 eV": 43, "1.5 eV": 27, "2 eV": 18, "3 eV": 24, "5 eV": 8.4}, "colour_CIELAB": {"L*": 75, "a*": 0, "b*": -3, "C*": 3}, "sunlight_absorbed_by_an_opaque_piece_percent": 39, "daylight_through_a_10_nm_film_percent": 23, "width_of_hyperbolic_range_eV": 0.0, "absorption_of_a_small_sphere_in_water_um2_per_um3": {"400 to 700 nm": 11, "700 to 1350 nm": 4.4}, "mean_interband_ε2_from_800_to_2500_nm": 56}, "structure": {"cell": {"a": 4.213, "c": 11.82}, "sites": [["V", "2a", 0, 0, 0], ["V", "4e", 0, 0, 0.2515], ["V", "8g", 0, 0.5, 0.128], ["Si", "2b", 0, 0, 0.5]], "relaxed_in": "r²SCAN", "starting_structure": "a calculated one from the Alexandria database"}, "ground_state": {"method": "r²SCAN", "program": "dft", "energy_above_hull_meV_per_atom": 69, "magnetic_order": "none"}, "notes_on_the_results": {"notes": ["The free electrons' plasma energy is 3.83 eV (4.0 across c and 3.4 along c). The plasmon is given for light polarised across c, where the crystal conducts best. That polarisation's ε₁ first rises through zero at 1.78 eV, but with an ε₂ of 18 that is too damped to count as a plasmon. The lowest zero that is sharp, or has little loss, is the plasmon at 20.56 eV.", "Up to 8 eV, the mean ε₂ of the transitions between bands has a local peak of 29 at 3.4 eV. For light polarised across c, the ε₂ of the transitions between bands is already over 1 at 0.3 eV, the lowest energy that is looked at, so no onset is given. A clear window, in which it stays under 1 just above the plasmon, is looked for only where the plasmon lies under 5 eV.", "At 633 nm, depending on the polarisation, it reflects 49% across c and 47% along c, a contrast of 2 points.", "Between 0.5 and 5 eV, a small sphere of it in water absorbs with its most prominent peak at 1.84 eV, where its cross-section for each volume is 11 μm² per μm³ and ε is −3.8 + 14i for the polarisation that absorbs most. By 5 eV that cross-section has risen further, to 49. The sphere's plasmon needs ε₁ near −3.5 and a small ε₂.", "From 3.70 eV to 3.89 eV, ε₁ is negative for one polarisation and positive for another, and that is the widest of several such stretches. But to count as hyperbolic it has to be larger in size than ε₂ in both, and no such range is 0.05 eV wide. Within that stretch it comes nearest at 3.76 eV, where ε is −9.1 + 27i across c and 0.15 + 22i along c."]}, "run_times": {"this_property": ["r²SCAN single point with independent-particle optics (8 atoms, 576 k-points, 69 empty bands): 6.6 min on 4 vCPUs (AMD EPYC)."]}}